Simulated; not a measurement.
{"formula": "Sr2RhAgN", "space_group": "P4/mmm", "property": "plasma frequency and Fermi velocity", "method": {"name": "r²SCAN", "program": "The DFT code and BoltzTraP2 26.3.1", "known_error": "In our tests on 28 metals, its plasma frequencies missed the measured ones by 13% in the median and were mostly too high, most of all in the magnets Fe and FeSn, at 1.7 and 2.6 times the measured."}, "notes": ["BoltzTraP2 interpolated the bands from 180 irreducible k-points. The sums over the Fermi surface are at 300 K, without spin–orbit coupling. The plasma frequency is Drude's, unscreened. All electrons are taken to have one mean free path λ, which isn't calculated. Correlations that make electrons heavier are left out."], "values": {"plasma_frequency_eV": 4.52, "rms_fermi_velocity_1e5_m_per_s": 6.62, "resistivity_times_mean_free_path_1e-16_ohm_m2": 17.0, "lowest_plasma_frequency_eV": 2.84, "highest_plasma_frequency_eV": 6.71, "resistivity_times_mean_free_path_along_best_axis_1e-16_ohm_m2": 8.41, "resistivity_times_mean_free_path_along_worst_axis_1e-16_ohm_m2": 34.8}, "structure": {"cell": {"a": 5.413, "c": 3.795}, "sites": [["Sr", "2e", 0, 0.5, 0.5], ["Rh", "1a", 0, 0, 0], ["Ag", "1c", 0.5, 0.5, 0], ["N", "1b", 0, 0, 0.5]], "relaxed_in": "r²SCAN", "starting_structure": "a calculated one from the Open Quantum Materials Database"}, "ground_state": {"method": "r²SCAN", "program": "dft", "energy_above_hull_meV_per_atom": 0, "magnetic_order": "none"}, "notes_on_the_results": {"notes": ["The plasma frequency is 2.84 eV in the ab plane and 6.71 along c, with a root mean square of 4.52. On their own k-mesh, these sums have 0.40 states per eV and atom at the Fermi level.", "The resistivity times λ is 34.8 × 10⁻¹⁶ Ω m² in the ab plane and 8.41 along c, with a harmonic mean of 17.0."]}, "run_times": {"this_property": ["r²SCAN single point with band energies, 3 runs (5 atoms, 384 k-points): from 11 s (bands at 80 k-points) to 24 s (bands at 320 k-points) on 4 vCPUs (AMD EPYC), summing to 47 s.", "BoltzTraP2, band interpolation and Boltzmann transport, 2 runs (5 atoms, 4 bands): 7 s (80 irreducible k-points) and 8 s (180 irreducible k-points) on 4 vCPUs (AMD EPYC).", "Together these used 4.1 vCPU-minutes."]}}